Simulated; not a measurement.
{"material": "amorphous SiO₂/largely crystalline HfO₂ with an oxide layer of 50% Ge and 50% Ra", "family": "dipole layers between amorphous silica and largely crystalline hafnia", "design": {"dopant": "Ra", "codopant": "Ge", "share": 50}, "added_cations_1e14_per_cm2": {"Ge": 3.63, "Ra": 3.63}, "method": "Learned potentials made this structure. NEP89 quenched the two films, and PET-MAD relaxed them, and then, with every mass set to 25 u, melted the middle of the stack at 5000 K, held it at 3200 K for 4.5 ps, cooled it to 1400 K in 9 ps and then to 100 K, and relaxed it. r²SCAN at 500 eV (PAW, Γ point, dipole correction) then relaxed it for up to 12 steps, towards 0.12 eV/Å. Atoms tagged 0 stayed where the potentials put them, and those tagged 2 moved as one body. The undoped stacks' and crystalline oxides' values were calculated beforehand in the DFT code, with the same PAW files. A threshold shift is the vacuum step of a blank, which is the same stack with a layer of HfO₂, less this stack's.", "check_against_measurements": "This method missed its check: for six elements, differences between mean shifts were 0.32 V off, where 0.25 was allowed and predicting no change gives 0.44. That supports a large change's direction, and not its size. The other quantities are unchecked. No measured shift was compared for Ge. No measured shift was compared for Ra.", "limits": "There is no silicon channel, gate metal or fixed charge, and the layer was put at the interface by hand. The potentials have no explicit long-range electrostatics. PET-MAD's energies favour large dipoles more than r²SCAN's do, so it probably exaggerates differences between layers. The slab's free faces can set its gap. The melt's height is fixed by an assumed volume for each oxide, which the added thickness mostly repeats.", "note": "This is one small glass. Its step scatters from glass to glass by 0.6 to 1.2 V, depending on the layer, so only the mean of many is a prediction. A state's shares are as the DFT code divides it among the atoms, and another division would give other shares.", "zero_of_the_shifts": "The blank only adds HfO₂ to HfO₂, which should shift nothing, yet its vacuum step lies 0.26 ± 0.05 V from that of the stack with no layer, for an unknown cause. So the zero of these shifts is unsure by about that much, and those from the blank were mostly more negative than the measured ones.", "threshold_shift_of_all_cells_V": {"mean": -0.895, "standard_error": 0.082, "cells": 118, "mean_from_the_stack_with_no_layer": -0.644}, "r2SCAN": {"vacuum_step_hafnia_less_silica_eV": 0.697, "slab_gap_eV": 3.018, "highest_filled_state_shares": {"Si": 0.0, "O": 0.96, "Hf": 0.04, "Ge": 0.0, "Ra": 0.0}, "lowest_empty_state_shares": {"Si": 0.13, "O": 0.66, "Hf": 0.02, "Ge": 0.16, "Ra": 0.03}, "threshold_shift_V": -2.17, "largest_force_left_eV_per_angstrom": 0.088, "dopants": {"Ge": {"effective_coordination_number": 3.86, "oxygen_bond_angstrom": 1.751, "share_of_its_oxygens_on_Si": 0.5, "share_of_its_oxygens_on_Hf": 0.29}, "Ra": {"effective_coordination_number": 5.23, "oxygen_bond_angstrom": 2.726, "share_of_its_oxygens_on_Si": 0.13, "share_of_its_oxygens_on_Hf": 0.87}}, "Si_O_Si_bridges": 43, "oxygens_on_one_Si": 10, "O_O_bonds": 0}, "structure_from_the_learned_potentials": {"cell_angstrom": [10.5, 10.5, 30.0], "elements": "Si Si O O O O O Si O O Si O O O Si O O O Si O O Si Si O O O O Si O O O O Si O Si O Si O Si O O O O O Si O Si Si Si O O Si Si O O O O O O Si O O O O O Si O Si Si O Si O O O O Hf O Hf Hf Hf O O O O O O Hf Hf Hf O O O Hf Hf Hf O O O O O Hf O O O O Hf Hf O O Hf O Hf O O O Hf Hf O O O Hf Hf O O Hf O Hf Hf O Hf O Hf O O O O O O O O O O O O O O Ge O Ra Ra Ra O O O O Ge O Ge O O Ge O Ra O", "tags": "00011101010000001100100100011011000111101101111110000000010110110001011022212212211211211212211211212222111122221212121212111122212211111111222211111111111111111111", "positions_angstrom": [[7.484, 8.54, 6.399], [7.099, 0.85, 6.387], [1.597, 6.34, 6.056], [6.773, 0.906, 12.324], [4.244, 4.92, 11.543], [8.054, 9.162, 11.39], [4.735, 9.194, 9.065], [1.739, 9.483, 11.701], [6.748, 2.186, 5.521], [9.602, 0.72, 11.374], [2.865, 2.581, 6.524], [6.34, 3.605, 7.631], [8.898, 7.745, 6.445], [1.711, 3.65, 6.087], [1.023, 4.974, 6.698], [5.766, 0.5, 7.287], [0.442, 3.908, 15.123], [2.603, 2.414, 13.403], [5.43, 6.338, 6.162], [4.28, 2.982, 5.884], [6.213, 3.464, 12.407], [6.027, 9.98, 8.537], [9.657, 0.68, 8.217], [0.167, 2.951, 11.672], [5.428, 6.012, 7.777], [2.886, 7.628, 8.013], [1.308, 4.886, 8.3], [3.547, 5.825, 10.324], [2.019, 6.348, 10.303], [9.919, 5.189, 6.506], [6.646, 0.212, 9.84], [9.457, 4.89, 13.155], [6.574, 5.019, 8.414], [10.076, 2.051, 9.012], [5.82, 3.424, 6.09], [2.306, 3.124, 10.478], [6.748, 10.14, 11.339], [8.103, 2.293, 13.924], [9.635, 4.843, 14.807], [6.456, 7.503, 5.733], [4.868, 2.724, 10.24], [10.283, 5.29, 10.617], [7.07, 8.876, 7.947], [6.064, 2.397, 16.009], [5.519, 3.998, 11.053], [6.481, 4.801, 10.02], [0.145, 4.67, 12.082], [7.429, 2.396, 12.483], [9.482, 9.699, 10.821], [3.097, 2.569, 8.123], [2.08, 8.963, 5.927], [1.762, 10.338, 6.758], [2.645, 7.499, 6.409], [8.332, 1.097, 7.407], [2.472, 10.2, 8.201], [7.482, 9.965, 5.587], [10.321, 6.966, 8.457], [2.66, 8.892, 10.496], [4.007, 6.961, 5.719], [0.716, 5.922, 9.409], [8.243, 2.801, 11.103], [2.395, 1.121, 6.003], [9.483, 9.915, 9.224], [3.753, 4.795, 9.108], [0.201, 0.15, 7.087], [9.241, 6.435, 7.336], [7.943, 5.784, 8.027], [9.635, 2.142, 10.621], [3.154, 8.936, 8.935], [1.276, 8.335, 16.357], [3.532, 3.233, 9.455], [5.884, 4.93, 5.435], [5.61, 4.255, 22.549], [5.612, 7.756, 22.542], [8.138, 0.762, 22.743], [0.693, 7.886, 20.549], [8.135, 7.76, 22.74], [4.354, 0.755, 24.126], [2.7, 0.839, 20.128], [9.603, 4.258, 24.138], [2.884, 7.752, 22.733], [0.932, 5.113, 18.376], [1.555, 2.534, 20.654], [0.363, 0.768, 22.545], [1.506, 7.662, 18.726], [1.783, 5.991, 20.835], [4.355, 4.253, 24.132], [2.739, 9.136, 17.782], [0.201, 6.754, 17.199], [5.643, 2.507, 24.506], [3.927, 1.871, 18.905], [0.359, 4.255, 22.555], [9.604, 7.758, 24.127], [8.176, 7.55, 19.923], [0.334, 4.546, 20.363], [3.204, 2.501, 24.561], [3.176, 2.866, 15.997], [9.781, 6.275, 20.501], [0.395, 9.51, 24.489], [3.954, 9.643, 19.542], [1.772, 9.506, 23.022], [0.361, 7.754, 22.544], [2.888, 0.758, 22.736], [3.205, 9.503, 24.547], [8.986, 7.102, 18.042], [4.681, 3.024, 17.543], [7.262, 4.11, 20.128], [7.044, 9.201, 20.907], [8.454, 6.013, 24.56], [9.607, 0.759, 24.13], [5.614, 0.765, 22.547], [1.768, 2.505, 23.035], [5.436, 9.348, 11.876], [5.643, 9.506, 24.494], [2.144, 9.229, 13.236], [7.02, 6.008, 23.031], [2.692, 8.076, 14.857], [8.135, 4.259, 22.752], [1.786, 0.591, 11.41], [3.205, 6.008, 24.558], [3.013, 6.101, 18.985], [7.022, 9.51, 23.03], [4.516, 4.658, 14.403], [3.81, 4.708, 17.89], [5.234, 8.31, 20.365], [2.274, 6.14, 15.195], [4.352, 7.753, 24.121], [1.767, 6.003, 23.034], [8.456, 9.509, 24.558], [2.466, 4.261, 14.597], [0.394, 6.01, 24.506], [7.019, 2.509, 23.037], [3.822, 7.461, 17.752], [1.673, 0.252, 18.556], [9.172, 3.668, 19.694], [3.627, 7.176, 12.821], [7.124, 6.011, 20.843], [6.346, 3.909, 18.412], [1.734, 9.583, 20.962], [4.741, 7.505, 15.071], [8.456, 2.508, 24.565], [5.643, 6.007, 24.498], [0.395, 2.505, 24.509], [2.884, 4.254, 22.749], [0.233, 8.883, 11.402], [8.268, 4.318, 15.566], [1.888, 2.245, 11.882], [6.475, 7.88, 18.868], [0.775, 2.371, 17.219], [8.983, 0.875, 20.182], [6.313, 6.348, 16.92], [7.02, 2.411, 20.952], [6.157, 6.673, 12.729], [8.817, 1.734, 16.726], [4.606, 7.054, 10.233], [5.017, 7.671, 11.793], [9.627, 8.92, 20.047], [4.832, 6.235, 13.864], [9.851, 6.29, 15.456], [4.368, 6.555, 20.282], [7.791, 2.592, 15.7], [1.579, 4.793, 12.733], [4.501, 0.917, 14.407], [3.412, 9.68, 15.979]]}, "structure_after_r2SCAN": {"cell_angstrom": [10.5, 10.5, 30.0], "elements": "Si Si O O O O O Si O O Si O O O Si O O O Si O O Si Si O O O O Si O O O O Si O Si O Si O Si O O O O O Si O Si Si Si O O Si Si O O O O O O Si O O O O O Si O Si Si O Si O O O O Hf O Hf Hf Hf O O O O O O Hf Hf Hf O O O Hf Hf Hf O O O O O Hf O O O O Hf Hf O O Hf O Hf O O O Hf Hf O O O Hf Hf O O Hf O Hf Hf O Hf O Hf O O O O O O O O O O O O O O Ge O Ra Ra Ra O O O O Ge O Ge O O Ge O Ra O", "tags": "00011101010000001100100100011011000111101101111110000000010110110001011022212212211211211212211211212222111122221212121212111122212211111111222211111111111111111111", "positions_angstrom": [[7.484, 8.54, 6.399], [7.099, 0.85, 6.387], [1.597, 6.34, 6.056], [6.816, 0.95, 12.313], [4.224, 4.928, 11.516], [8.055, 9.195, 11.376], [4.735, 9.194, 9.065], [1.757, 9.577, 11.687], [6.748, 2.186, 5.521], [9.58, 0.76, 11.368], [2.865, 2.581, 6.524], [6.34, 3.605, 7.631], [8.898, 7.745, 6.445], [1.711, 3.65, 6.087], [1.023, 4.974, 6.698], [5.766, 0.5, 7.287], [0.483, 4.089, 15.085], [2.634, 2.519, 13.396], [5.43, 6.338, 6.162], [4.28, 2.982, 5.884], [6.2, 3.479, 12.39], [6.027, 9.98, 8.537], [9.657, 0.68, 8.217], [0.152, 2.998, 11.698], [5.428, 6.012, 7.777], [2.886, 7.628, 8.013], [1.308, 4.886, 8.3], [3.542, 5.846, 10.32], [2.016, 6.382, 10.272], [9.919, 5.189, 6.506], [6.658, 0.236, 9.812], [9.481, 5.045, 13.144], [6.574, 5.019, 8.414], [10.076, 2.051, 9.012], [5.82, 3.424, 6.09], [2.261, 3.155, 10.45], [6.759, 10.186, 11.331], [8.097, 2.405, 13.934], [9.691, 5.036, 14.803], [6.456, 7.503, 5.733], [4.841, 2.742, 10.232], [10.273, 5.293, 10.589], [7.07, 8.876, 7.947], [6.125, 2.655, 16.051], [5.501, 4.013, 11.051], [6.475, 4.801, 10.008], [0.151, 4.736, 12.086], [7.449, 2.452, 12.489], [9.487, 9.735, 10.836], [3.097, 2.569, 8.123], [2.08, 8.963, 5.927], [1.762, 10.338, 6.758], [2.645, 7.499, 6.409], [8.332, 1.097, 7.407], [2.472, 10.2, 8.201], [7.482, 9.965, 5.587], [10.321, 6.966, 8.457], [2.65, 8.939, 10.477], [4.007, 6.961, 5.719], [0.715, 5.923, 9.411], [8.249, 2.85, 11.089], [2.395, 1.121, 6.003], [9.491, 9.923, 9.224], [3.736, 4.816, 9.089], [0.201, 0.15, 7.087], [9.241, 6.435, 7.336], [7.943, 5.784, 8.027], [9.643, 2.183, 10.632], [3.154, 8.936, 8.935], [1.315, 8.604, 16.24], [3.502, 3.261, 9.459], [5.884, 4.93, 5.435], [5.665, 4.733, 22.469], [5.667, 8.234, 22.463], [8.192, 1.24, 22.664], [0.75, 8.339, 20.464], [8.189, 8.238, 22.66], [4.408, 1.234, 24.047], [2.763, 1.257, 20.061], [9.658, 4.736, 24.058], [2.938, 8.23, 22.654], [1.006, 5.534, 18.313], [1.588, 2.995, 20.531], [0.418, 1.246, 22.465], [1.557, 8.082, 18.638], [1.839, 6.44, 20.759], [4.41, 4.732, 24.052], [2.788, 9.525, 17.697], [0.229, 7.106, 17.164], [5.698, 2.986, 24.426], [4.052, 2.294, 18.931], [0.414, 4.734, 22.476], [9.658, 8.237, 24.047], [8.232, 8.029, 19.852], [0.393, 4.991, 20.319], [3.259, 2.98, 24.481], [3.218, 3.142, 16.03], [9.839, 6.735, 20.426], [0.45, 9.988, 24.41], [4.016, 10.051, 19.425], [1.826, 9.984, 22.942], [0.416, 8.232, 22.465], [2.942, 1.237, 22.656], [3.259, 9.982, 24.468], [9.005, 7.49, 17.948], [4.752, 3.405, 17.526], [7.331, 4.58, 20.05], [7.115, 9.654, 20.816], [8.508, 6.492, 24.48], [9.662, 1.238, 24.05], [5.669, 1.244, 22.467], [1.822, 2.984, 22.955], [5.426, 9.413, 11.812], [5.698, 9.985, 24.414], [2.21, 9.364, 13.196], [7.074, 6.486, 22.952], [2.765, 8.273, 14.852], [8.19, 4.737, 22.672], [1.766, 0.679, 11.343], [3.26, 6.487, 24.478], [3.095, 6.519, 18.9], [7.077, 9.988, 22.95], [4.562, 4.781, 14.346], [3.902, 5.1, 17.848], [5.303, 8.744, 20.275], [2.362, 6.316, 15.109], [4.407, 8.231, 24.042], [1.822, 6.481, 22.954], [8.511, 9.987, 24.478], [2.507, 4.404, 14.599], [0.448, 6.488, 24.426], [7.074, 2.988, 22.957], [3.865, 7.842, 17.631], [1.786, 0.683, 18.453], [9.241, 4.13, 19.608], [3.633, 7.248, 12.744], [7.187, 6.487, 20.773], [6.436, 4.347, 18.327], [1.811, 10.022, 20.88], [4.825, 7.698, 14.969], [8.51, 2.986, 24.486], [5.698, 6.485, 24.419], [0.45, 2.984, 24.429], [2.938, 4.733, 22.669], [0.251, 8.95, 11.414], [8.315, 4.512, 15.532], [1.889, 2.316, 11.903], [6.522, 8.295, 18.789], [0.737, 2.834, 17.403], [9.03, 1.31, 20.097], [6.492, 6.711, 16.84], [7.079, 2.905, 20.878], [6.159, 6.733, 12.654], [8.864, 1.93, 16.743], [4.594, 7.07, 10.193], [5.021, 7.73, 11.74], [9.717, 9.362, 19.88], [4.837, 6.371, 13.84], [9.918, 6.487, 15.432], [4.407, 7.008, 20.215], [7.841, 2.799, 15.725], [1.607, 4.862, 12.66], [4.635, 1.178, 14.432], [3.477, 9.934, 15.871]]}, "run_times": ["melt and quench of 2 cells with the learned potential PET-MAD, 64 runs (164 atoms): 2,034 to 4,594 s each on 4 vCPUs (AMD EPYC, Intel Xeon).", "r²SCAN relaxation, 128 runs (164 atoms): 271 to 3,019 s each on 16 vCPUs (AMD EPYC, Intel Xeon).", "HSE06 single point, 4 runs (164 atoms): 438 to 837 s each on 16 vCPUs (AMD EPYC, Intel Xeon)."]}